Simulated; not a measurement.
{"formula": "Na3As", "space_group": "P6_3/mmc", "property": "point defect", "of": {"defect": "Se on As's site"}, "method": {"name": "HSE06 supercell at one k-point, with the atoms held where r²SCAN left them after a search in PBEsol, and corrected for its size", "program": "VASP 6.6.1, with our DFT code for the band gap and the permittivities, and pydefect 0.10.1 for the correction"}, "notes": ["Charges from +1 to −1 were calculated, in a supercell of 48 atoms whose images lie 10.1 Å apart. There, at one mean-value k-point, away from Γ, VASP relaxed ten defect structures with PBEsol, and then, with r²SCAN, the best at each charge that the defect held. A relaxation stops, often at its first step in the second functional, once it is predicted to gain under 4 meV more in the first or 8 meV in the second, and that gain is counted. One that runs out of steps may have up to 50 meV left. The size correction (after Kumagai and Oba) uses a static permittivity of 12.2 to 13.4 by axis.", "Only the nearest neighbours are listed, so longer bonds may be left out.", "A shallow level's depth isn't the hybrid's own, since the model takes its mass and permittivity from the study in r²SCAN."], "caution": "Some of these results are doubtful; see the notes after them.", "values": {"host_band_gap_eV": 0.74, "stable_charges": [1, 0], "further_charges_may_be_stable": true, "transition_levels": [{"charges": "+1/0", "above_valence_band_eV": 0.74, "below_conduction_band_eV": 0.0, "kind": "shallow donor"}]}, "structure": {"cell": {"a": 5.04, "c": 8.976}, "sites": [["Na", "2b", 0, 0, 0.25], ["Na", "4f", "1/3", "2/3", 0.5808], ["As", "2c", "1/3", "2/3", 0.25]], "relaxed_in": "r²SCAN", "starting_structure": "a calculated one from the Materials Project"}, "ground_state": {"method": "r²SCAN", "program": "our DFT code", "energy_above_hull_meV_per_atom": 0, "magnetic_order": "none"}, "notes_on_the_results": {"notes": ["VASP then ran HSE06 on two of the defect's structures and on the perfect cell, with the atoms held. Those are the states that were stable in r²SCAN or might become so, and the hybrid hasn't tested any other charge. The valence-band top is the perfect cell's highest level, moved by r²SCAN's step from its k-point to the true top, and the gap of 0.7 eV is HSE06's by our DFT code.", "As the Fermi level rises through the gap, the defect's charge goes from +1 to 0. (+1/0) is shallow: no deeper state of its electron was found, and a hydrogen-like model with a calculated band mass of 0.12 free-electron masses binds it by under 0.01 eV. No negative state was found to be stable in the gap.", "Counting from the valence-band top, the study from r²SCAN's energies, in the same gap, has (+1/0) shallow, under 0.01 eV from the conduction-band bottom by a hydrogen-like model.", "At a charge of +1, it has 11 Na at 2.91 to 3.44 Å, where As had 11 Na at 2.91 to 3.28 Å.", "At a charge of −1 the extra electrons spread widely from each of the search's usual starting structures that settled in PBEsol, whose conduction band lies too low. So four distorted starting structures were relaxed again at a k-point where that band lies 0.32 eV higher. None gave a settled structure with those electrons localised in the gap. A DX centre isn't ruled out.", "The remaining notes are on the crystal's structure and ground state.", "At its size, the gap in r²SCAN is typically 20 to 40% too narrow, by our tests, and can be under half the real one."], "on_the_method": {"known_error": "Twenty donors' levels were 0.13 eV from measured ones on average, but the eight deeper than 0.1 eV were 0.3 off and the worst 1.2."}}, "run_times": {"this_property": ["Our DFT code, r²SCAN single point (8 atoms, 75 k-points): 5 s on 4 vCPUs (Intel Xeon).", "Our DFT code, HSE06 single point with band energies (8 atoms, 81 k-points, bands at 1 k-point): 29 s on 16 vCPUs (Intel Xeon).", "Our DFT code, r²SCAN single point with band energies (8 atoms, 144 k-points, bands at 4 k-points): 8 s on 4 vCPUs (Intel Xeon).", "Our DFT code, r²SCAN DFPT Γ-point phonons, permittivity and Born charges with their ground state (8 atoms, 320 k-points, further k-points of its own for the field's response): 54 s on 16 vCPUs (Intel Xeon).", "pydefect, finite-size charge corrections, 11 runs: 2 to 3 s each on 4 vCPUs (AMD EPYC), summing to 23 s.", "Its runs, timed or not, include those on the perfect crystal, and the semilocal search for the defect's structures."]}}